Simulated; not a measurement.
{"series": "Ions by the loss of X from P(NCO)X2, in the gas", "what_changes": "the ligand X", "about": "These values are gathered from the members' own records, and the series may have further members that aren't given here. A pair of members is compared in the methods that have both. The methods disagree on it if two put it in opposite orders, each by more than any stated margin, and it's otherwise too close to tell if one is within that margin. Signs are counted likewise. A percentage is null where the mean size is within the margin. Agreement between methods doesn't show that they're right.", "quantities": [{"quantity": "the threshold at 0 K of dissociative attachment, with the electron on what is lost, in eV", "methods_and_checks": ["A threshold is the least energy that an electron has to bring for the parts at rest, with no barrier or resonance calculated, and a negative one means that the step gives out energy. Single points in PySCF, in a triple-zeta basis with diffuse functions (quadruple zeta for CCSD(T)), on ωB97X-D3(BJ) structures, with a shared spin–orbit shift and, unless the value is vertical, zero-point energy. A member may never have been made. Each ion has the lowest form that any start reached. Other isomers weren't searched for, and may lie lower. Thresholds of attachment aren't checked against measurements."], "members": [{"member": "e⁻ + PH2(NCO) → PH(NCO) + H⁻ (X = H)", "ωB97M-V": 2.48, "PBE0-D3(BJ)": 2.5, "r²SCAN-D4": 2.39, "B2GP-PLYP-D3(BJ)": 2.63, "CCSD(T)": 2.52}, {"member": "e⁻ + PMe2(NCO) → PMe(NCO) + CH3⁻ (X = Me)", "ωB97M-V": 3.02, "PBE0-D3(BJ)": 3.01, "r²SCAN-D4": 2.86, "B2GP-PLYP-D3(BJ)": 3.0, "CCSD(T)": 2.99}, {"member": "e⁻ + PCl2(NCO) → PCl(NCO) + Cl⁻ (X = Cl)", "ωB97M-V": -0.26, "PBE0-D3(BJ)": -0.27, "r²SCAN-D4": -0.33, "B2GP-PLYP-D3(BJ)": -0.31, "CCSD(T)": -0.27}], "agreement": {"margin": 0.05, "all methods": {"on_each_member's_sign": {"agree": 3, "disagree": 0}, "on_each_pair's_order": {"agree": 3, "disagree": 0}}, "PBE0-D3(BJ) against ωB97M-V": {"on_each_member's_sign": {"agree": 3, "disagree": 0}, "on_each_pair's_order": {"agree": 3, "disagree": 0}, "mean_difference": 0.0, "mean_absolute_difference_as_percent_of_the_mean_size": 0.7, "mean_absolute_difference_in_changes_between_members_as_percent_of_their_mean_size": 0.9}, "r²SCAN-D4 against ωB97M-V": {"on_each_member's_sign": {"agree": 3, "disagree": 0}, "on_each_pair's_order": {"agree": 3, "disagree": 0}, "mean_difference": -0.107, "mean_absolute_difference_as_percent_of_the_mean_size": 5.6, "mean_absolute_difference_in_changes_between_members_as_percent_of_their_mean_size": 2.7}, "B2GP-PLYP-D3(BJ) against ωB97M-V": {"on_each_member's_sign": {"agree": 3, "disagree": 0}, "on_each_pair's_order": {"agree": 3, "disagree": 0}, "mean_difference": 0.0267, "mean_absolute_difference_as_percent_of_the_mean_size": 3.8, "mean_absolute_difference_in_changes_between_members_as_percent_of_their_mean_size": 6.1}, "CCSD(T) against ωB97M-V": {"on_each_member's_sign": {"agree": 3, "disagree": 0}, "on_each_pair's_order": {"agree": 3, "disagree": 0}, "mean_difference": 0.0, "mean_absolute_difference_as_percent_of_the_mean_size": 1.4, "mean_absolute_difference_in_changes_between_members_as_percent_of_their_mean_size": 2.1}}}, {"quantity": "the threshold at 0 K of dissociative ionisation, in eV", "methods_and_checks": ["A threshold is the least energy that an electron has to bring for the parts at rest, with no barrier or resonance calculated, and a negative one means that the step gives out energy. Single points in PySCF, in a triple-zeta basis with diffuse functions (quadruple zeta for CCSD(T)), on ωB97X-D3(BJ) structures, with a shared spin–orbit shift and, unless the value is vertical, zero-point energy. A member may never have been made. Each ion has the lowest form that any start reached. Other isomers weren't searched for, and may lie lower. The check that follows covers only the members that are marked as within it. On 16 measured thresholds of dissociative ionisation (of halomethanes, three hydrides and three carbonyls), ωB97M-V is off by a mean of 0.25 eV (2.1%), which passes the limit of 3% that was set beforehand, as do its trends."], "members": [{"member": "e⁻ + PH2(NCO) → PH(NCO)⁺ + H + 2 e⁻ (X = H)", "ωB97M-V": 11.67, "PBE0-D3(BJ)": 11.77, "r²SCAN-D4": 11.81, "B2GP-PLYP-D3(BJ)": 11.68, "CCSD(T)": 11.75}, {"member": "e⁻ + PMe2(NCO) → PMe(NCO)⁺ + CH3 + 2 e⁻ (X = Me)", "ωB97M-V": 10.79, "PBE0-D3(BJ)": 10.88, "r²SCAN-D4": 10.71, "B2GP-PLYP-D3(BJ)": 10.8, "CCSD(T)": 10.89}, {"member": "e⁻ + PCl2(NCO) → PCl(NCO)⁺ + Cl + 2 e⁻ (X = Cl)", "ωB97M-V": 11.41, "PBE0-D3(BJ)": 11.55, "r²SCAN-D4": 11.54, "B2GP-PLYP-D3(BJ)": 11.38, "CCSD(T)": 11.42}], "agreement": {"margin": 0.05, "all methods": {"on_each_member's_sign": {"agree": 3, "disagree": 0}, "on_each_pair's_order": {"agree": 3, "disagree": 0}}, "PBE0-D3(BJ) against ωB97M-V": {"on_each_member's_sign": {"agree": 3, "disagree": 0}, "on_each_pair's_order": {"agree": 3, "disagree": 0}, "mean_difference": 0.11, "mean_absolute_difference_as_percent_of_the_mean_size": 1.0, "mean_absolute_difference_in_changes_between_members_as_percent_of_their_mean_size": 5.7}, "r²SCAN-D4 against ωB97M-V": {"on_each_member's_sign": {"agree": 3, "disagree": 0}, "on_each_pair's_order": {"agree": 3, "disagree": 0}, "mean_difference": 0.0633, "mean_absolute_difference_as_percent_of_the_mean_size": 1.0, "mean_absolute_difference_in_changes_between_members_as_percent_of_their_mean_size": 25.0}, "B2GP-PLYP-D3(BJ) against ωB97M-V": {"on_each_member's_sign": {"agree": 3, "disagree": 0}, "on_each_pair's_order": {"agree": 3, "disagree": 0}, "mean_difference": -0.00333, "mean_absolute_difference_as_percent_of_the_mean_size": 0.1, "mean_absolute_difference_in_changes_between_members_as_percent_of_their_mean_size": 4.5}, "CCSD(T) against ωB97M-V": {"on_each_member's_sign": {"agree": 3, "disagree": 0}, "on_each_pair's_order": {"agree": 3, "disagree": 0}, "mean_difference": 0.0633, "mean_absolute_difference_as_percent_of_the_mean_size": 0.6, "mean_absolute_difference_in_changes_between_members_as_percent_of_their_mean_size": 10.2}}}, {"quantity": "the threshold at 0 K of dissociative attachment, with the electron on what remains, in eV", "methods_and_checks": ["A threshold is the least energy that an electron has to bring for the parts at rest, with no barrier or resonance calculated, and a negative one means that the step gives out energy. Single points in PySCF, in a triple-zeta basis with diffuse functions (quadruple zeta for CCSD(T)), on ωB97X-D3(BJ) structures, with a shared spin–orbit shift and, unless the value is vertical, zero-point energy. A member may never have been made. Each ion has the lowest form that any start reached. Other isomers weren't searched for, and may lie lower. Thresholds of attachment aren't checked against measurements."], "members": [{"member": "e⁻ + PH2(NCO) → PH(NCO)⁻ + H (X = H)", "ωB97M-V": 1.69, "PBE0-D3(BJ)": 1.63, "r²SCAN-D4": 1.67, "B2GP-PLYP-D3(BJ)": 1.65, "CCSD(T)": 1.64}, {"member": "e⁻ + PMe2(NCO) → PMe(NCO)⁻ + CH3 (X = Me)", "ωB97M-V": 1.86, "PBE0-D3(BJ)": 1.83, "r²SCAN-D4": 1.69, "B2GP-PLYP-D3(BJ)": 1.79, "CCSD(T)": 1.77}, {"member": "e⁻ + PCl2(NCO) → PCl(NCO)⁻ + Cl (X = Cl)", "ωB97M-V": 1.65, "PBE0-D3(BJ)": 1.67, "r²SCAN-D4": 1.73, "B2GP-PLYP-D3(BJ)": 1.57, "CCSD(T)": 1.53}], "agreement": {"margin": 0.05, "all methods": {"on_each_member's_sign": {"agree": 3, "disagree": 0}, "on_each_pair's_order": {"agree": 0, "disagree": 1, "too_close_to_tell": 2}}, "PBE0-D3(BJ) against ωB97M-V": {"on_each_member's_sign": {"agree": 3, "disagree": 0}, "on_each_pair's_order": {"agree": 2, "disagree": 0, "too_close_to_tell": 1}, "mean_difference": -0.0233, "mean_absolute_difference_as_percent_of_the_mean_size": 2.1, "mean_absolute_difference_in_changes_between_members_as_percent_of_their_mean_size": 38.1}, "r²SCAN-D4 against ωB97M-V": {"on_each_member's_sign": {"agree": 3, "disagree": 0}, "on_each_pair's_order": {"agree": 0, "disagree": 0, "too_close_to_tell": 3}, "mean_difference": -0.0367, "mean_absolute_difference_as_percent_of_the_mean_size": 5.2, "mean_absolute_difference_in_changes_between_members_as_percent_of_their_mean_size": 119.0}, "B2GP-PLYP-D3(BJ) against ωB97M-V": {"on_each_member's_sign": {"agree": 3, "disagree": 0}, "on_each_pair's_order": {"agree": 2, "disagree": 0, "too_close_to_tell": 1}, "mean_difference": -0.0633, "mean_absolute_difference_as_percent_of_the_mean_size": 3.7, "mean_absolute_difference_in_changes_between_members_as_percent_of_their_mean_size": 19.0}, "CCSD(T) against ωB97M-V": {"on_each_member's_sign": {"agree": 3, "disagree": 0}, "on_each_pair's_order": {"agree": 2, "disagree": 0, "too_close_to_tell": 1}, "mean_difference": -0.0867, "mean_absolute_difference_as_percent_of_the_mean_size": 5.0, "mean_absolute_difference_in_changes_between_members_as_percent_of_their_mean_size": 33.3}}}]}